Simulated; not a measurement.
{"series": "A molecule breaks one of a surface atom's bonds (the etchant: HF; the proton's relay: none; the surface: amorphous Si₂N₂O with 1.7 NH₂, 3.4 OH and 3.4 NH per nm²; the site: 1; the atom's end groups at first: F; the kind of bond: one to the solid; the earlier steps' gas: HF)", "what_changes": "the number of earlier steps on that atom, and where an atom has unlike bonds the one that breaks", "about": "These values are gathered from the members' own records, and the series may have further members that aren't given here. A pair of members is compared in the methods that have both. The methods disagree on it if two put it in opposite orders, each by more than any stated margin, and it's otherwise too close to tell if one is within that margin. Signs are counted likewise. A percentage is null where the mean size is within the margin. Agreement between methods doesn't show that they're right.", "quantities": [{"quantity": "the barrier from the lowest earlier minimum on the surface to the saddle, in eV", "methods_and_checks": ["Plane-wave PAW DFT on slabs in VASP 6.6.1, with no zero-point terms. A learned potential proposed the structures, r²SCAN+rVV10 converged them, and any other method is a single point on those. Where 17 saddles from the same search were set against experiments, mostly for small molecules on silicon and metals, r²SCAN+rVV10's energy from the gas was off by 0.38 eV on average (70% of their mean size), and too low in 16. Against seven measured activation energies of eliminations from silanes, halodisilanes and germanes in the gas, r²SCAN+rVV10 with zero-point terms was off by 0.18 eV on average (8%), and missed our mark on the changes between like reactions (0.28 eV off, or about 100% of their mean size). On those molecules ωB97M-V (7%) and CCSD(T) (5%) met our marks. The highest step of one atom's removal didn't predict the measured activation energies of eight whole etches of Si and SiO₂, and missed our mark. Three of those, all by halogens or their atoms, had a stage for which no path to a stable product was found, and the other five were off by 0.8 eV on average (about 80%). These checks, and any counts of repeated searches, are from calculations in our DFT code, another code. The quickest 26 of 28 steps that were searched afresh in both codes had the same sort of outcome, though in one a search found only a part of the path. Their r²SCAN+rVV10 barriers and other energies differed by a mean 0.018 eV (under 2%), and by at most 0.05 eV but for two reaction energies (0.13 and 0.28 eV), whose searches probably found different products. The other 2 weren't compared. RPBE has no dispersion term, so can put a state that dispersion binds, as it does a large adsorbed molecule, far too high. The methods' agreement is therefore also counted without it."], "members": [{"member": "0, (*NH)₂(*O)SiF, bond to *NH (a back bond)", "note": "Its own record lists a doubt.", "r²SCAN+rVV10": 1.27, "HSE06-D3(BJ)": 1.31, "rev-vdW-DF2": 1.2, "RPBE": 1.24}, {"member": "0, (*NH)₂(*O)SiF, bond to *O (a back bond)", "note": "Its own record lists a doubt.", "r²SCAN+rVV10": 1.84, "HSE06-D3(BJ)": 1.95, "rev-vdW-DF2": 1.79, "RPBE": 1.94}, {"member": "1, (*NH)(*O)SiF₂, bond to *NH (a back bond)", "note": "Its own record lists a doubt. The bond may stay as a dative one, so this is an addition across it.", "r²SCAN+rVV10": 1.43, "HSE06-D3(BJ)": 1.49, "rev-vdW-DF2": 1.35, "RPBE": 1.52}, {"member": "1, (*NH)(*O)SiF₂, bond to *O (a back bond)", "note": "Its own record lists a doubt.", "r²SCAN+rVV10": 1.93, "HSE06-D3(BJ)": 2.0, "rev-vdW-DF2": 1.83, "RPBE": 2.09}, {"member": "2, (*O)SiF₃, bond to *O (a back bond)", "note": "Only a later part of the step has a saddle. The search also met a form of this surface that is 0.3 eV lower in r²SCAN+rVV10, in which the dative NH₂ has passed a proton to a neighbouring NH₂. So the site as described, from which the energies count, is only metastable."}], "agreement": {"margin": 0.03, "all methods but RPBE": {"on_each_member's_sign": {"agree": 4, "disagree": 0}, "on_each_pair's_order": {"agree": 6, "disagree": 0}}, "all methods": {"on_each_member's_sign": {"agree": 4, "disagree": 0}, "on_each_pair's_order": {"agree": 6, "disagree": 0}}, "HSE06-D3(BJ) against r²SCAN+rVV10": {"on_each_member's_sign": {"agree": 4, "disagree": 0}, "on_each_pair's_order": {"agree": 6, "disagree": 0}, "mean_difference": 0.07, "mean_absolute_difference_as_percent_of_the_mean_size": 4.3, "mean_absolute_difference_in_changes_between_members_as_percent_of_their_mean_size": 9.2}, "rev-vdW-DF2 against r²SCAN+rVV10": {"on_each_member's_sign": {"agree": 4, "disagree": 0}, "on_each_pair's_order": {"agree": 6, "disagree": 0}, "mean_difference": -0.075, "mean_absolute_difference_as_percent_of_the_mean_size": 4.6, "mean_absolute_difference_in_changes_between_members_as_percent_of_their_mean_size": 6.7}, "RPBE against r²SCAN+rVV10": {"on_each_member's_sign": {"agree": 4, "disagree": 0}, "on_each_pair's_order": {"agree": 6, "disagree": 0}, "mean_difference": 0.08, "mean_absolute_difference_as_percent_of_the_mean_size": 5.9, "mean_absolute_difference_in_changes_between_members_as_percent_of_their_mean_size": 24.3}}}, {"quantity": "the largest rise on the whole way from the reactants to the products, any desorption included, in eV", "methods_and_checks": ["Plane-wave PAW DFT on slabs in VASP 6.6.1, with no zero-point terms. A learned potential proposed the structures, r²SCAN+rVV10 converged them, and any other method is a single point on those. Where 17 saddles from the same search were set against experiments, mostly for small molecules on silicon and metals, r²SCAN+rVV10's energy from the gas was off by 0.38 eV on average (70% of their mean size), and too low in 16. Against seven measured activation energies of eliminations from silanes, halodisilanes and germanes in the gas, r²SCAN+rVV10 with zero-point terms was off by 0.18 eV on average (8%), and missed our mark on the changes between like reactions (0.28 eV off, or about 100% of their mean size). On those molecules ωB97M-V (7%) and CCSD(T) (5%) met our marks. The highest step of one atom's removal didn't predict the measured activation energies of eight whole etches of Si and SiO₂, and missed our mark. Three of those, all by halogens or their atoms, had a stage for which no path to a stable product was found, and the other five were off by 0.8 eV on average (about 80%). These checks, and any counts of repeated searches, are from calculations in our DFT code, another code. The quickest 26 of 28 steps that were searched afresh in both codes had the same sort of outcome, though in one a search found only a part of the path. Their r²SCAN+rVV10 barriers and other energies differed by a mean 0.018 eV (under 2%), and by at most 0.05 eV but for two reaction energies (0.13 and 0.28 eV), whose searches probably found different products. The other 2 weren't compared. RPBE has no dispersion term, so can put a state that dispersion binds, as it does a large adsorbed molecule, far too high. The methods' agreement is therefore also counted without it."], "members": [{"member": "0, (*NH)₂(*O)SiF, bond to *NH (a back bond)", "note": "Its own record lists a doubt.", "r²SCAN+rVV10": 1.27, "HSE06-D3(BJ)": 1.31, "rev-vdW-DF2": 1.2, "RPBE": 1.24}, {"member": "0, (*NH)₂(*O)SiF, bond to *O (a back bond)", "note": "Its own record lists a doubt.", "r²SCAN+rVV10": 1.84, "HSE06-D3(BJ)": 1.95, "rev-vdW-DF2": 1.79, "RPBE": 1.94}, {"member": "1, (*NH)(*O)SiF₂, bond to *NH (a back bond)", "note": "Its own record lists a doubt. The bond may stay as a dative one, so this is an addition across it.", "r²SCAN+rVV10": 1.43, "HSE06-D3(BJ)": 1.49, "rev-vdW-DF2": 1.35, "RPBE": 1.52}, {"member": "1, (*NH)(*O)SiF₂, bond to *O (a back bond)", "note": "Its own record lists a doubt.", "r²SCAN+rVV10": 1.93, "HSE06-D3(BJ)": 2.0, "rev-vdW-DF2": 1.83, "RPBE": 2.09}, {"member": "2, (*O)SiF₃, bond to *O (a back bond)", "note": "Only a later part of the step has a saddle. The search also met a form of this surface that is 0.3 eV lower in r²SCAN+rVV10, in which the dative NH₂ has passed a proton to a neighbouring NH₂. So the site as described, from which the energies count, is only metastable."}], "agreement": {"margin": 0.03, "all methods but RPBE": {"on_each_member's_sign": {"agree": 4, "disagree": 0}, "on_each_pair's_order": {"agree": 6, "disagree": 0}}, "all methods": {"on_each_member's_sign": {"agree": 4, "disagree": 0}, "on_each_pair's_order": {"agree": 6, "disagree": 0}}, "HSE06-D3(BJ) against r²SCAN+rVV10": {"on_each_member's_sign": {"agree": 4, "disagree": 0}, "on_each_pair's_order": {"agree": 6, "disagree": 0}, "mean_difference": 0.07, "mean_absolute_difference_as_percent_of_the_mean_size": 4.3, "mean_absolute_difference_in_changes_between_members_as_percent_of_their_mean_size": 9.2}, "rev-vdW-DF2 against r²SCAN+rVV10": {"on_each_member's_sign": {"agree": 4, "disagree": 0}, "on_each_pair's_order": {"agree": 6, "disagree": 0}, "mean_difference": -0.075, "mean_absolute_difference_as_percent_of_the_mean_size": 4.6, "mean_absolute_difference_in_changes_between_members_as_percent_of_their_mean_size": 6.7}, "RPBE against r²SCAN+rVV10": {"on_each_member's_sign": {"agree": 4, "disagree": 0}, "on_each_pair's_order": {"agree": 6, "disagree": 0}, "mean_difference": 0.08, "mean_absolute_difference_as_percent_of_the_mean_size": 5.9, "mean_absolute_difference_in_changes_between_members_as_percent_of_their_mean_size": 24.3}}}, {"quantity": "the saddle's energy from the gas, in eV", "methods_and_checks": ["Plane-wave PAW DFT on slabs in VASP 6.6.1, with no zero-point terms. A learned potential proposed the structures, r²SCAN+rVV10 converged them, and any other method is a single point on those. Where 17 saddles from the same search were set against experiments, mostly for small molecules on silicon and metals, r²SCAN+rVV10's energy from the gas was off by 0.38 eV on average (70% of their mean size), and too low in 16. Against seven measured activation energies of eliminations from silanes, halodisilanes and germanes in the gas, r²SCAN+rVV10 with zero-point terms was off by 0.18 eV on average (8%), and missed our mark on the changes between like reactions (0.28 eV off, or about 100% of their mean size). On those molecules ωB97M-V (7%) and CCSD(T) (5%) met our marks. The highest step of one atom's removal didn't predict the measured activation energies of eight whole etches of Si and SiO₂, and missed our mark. Three of those, all by halogens or their atoms, had a stage for which no path to a stable product was found, and the other five were off by 0.8 eV on average (about 80%). These checks, and any counts of repeated searches, are from calculations in our DFT code, another code. The quickest 26 of 28 steps that were searched afresh in both codes had the same sort of outcome, though in one a search found only a part of the path. Their r²SCAN+rVV10 barriers and other energies differed by a mean 0.018 eV (under 2%), and by at most 0.05 eV but for two reaction energies (0.13 and 0.28 eV), whose searches probably found different products. The other 2 weren't compared. RPBE has no dispersion term, so can put a state that dispersion binds, as it does a large adsorbed molecule, far too high. The methods' agreement is therefore also counted without it."], "members": [{"member": "0, (*NH)₂(*O)SiF, bond to *NH (a back bond)", "note": "Its own record lists a doubt.", "r²SCAN+rVV10": 0.28, "HSE06-D3(BJ)": 0.41, "rev-vdW-DF2": 0.27, "RPBE": 0.67}, {"member": "0, (*NH)₂(*O)SiF, bond to *O (a back bond)", "note": "Its own record lists a doubt.", "r²SCAN+rVV10": 0.85, "HSE06-D3(BJ)": 1.04, "rev-vdW-DF2": 0.86, "RPBE": 1.37}, {"member": "1, (*NH)(*O)SiF₂, bond to *NH (a back bond)", "note": "Its own record lists a doubt. The bond may stay as a dative one, so this is an addition across it.", "r²SCAN+rVV10": 0.4, "HSE06-D3(BJ)": 0.52, "rev-vdW-DF2": 0.36, "RPBE": 0.85}, {"member": "1, (*NH)(*O)SiF₂, bond to *O (a back bond)", "note": "Its own record lists a doubt.", "r²SCAN+rVV10": 0.9, "HSE06-D3(BJ)": 1.04, "rev-vdW-DF2": 0.84, "RPBE": 1.41}, {"member": "2, (*O)SiF₃, bond to *O (a back bond)", "note": "Only a later part of the step has a saddle. The search also met a form of this surface that is 0.3 eV lower in r²SCAN+rVV10, in which the dative NH₂ has passed a proton to a neighbouring NH₂. So the site as described, from which the energies count, is only metastable."}], "agreement": {"margin": 0.03, "all methods but RPBE": {"on_each_member's_sign": {"agree": 4, "disagree": 0}, "on_each_pair's_order": {"agree": 5, "disagree": 0, "too_close_to_tell": 1}}, "all methods": {"on_each_member's_sign": {"agree": 4, "disagree": 0}, "on_each_pair's_order": {"agree": 5, "disagree": 0, "too_close_to_tell": 1}}, "HSE06-D3(BJ) against r²SCAN+rVV10": {"on_each_member's_sign": {"agree": 4, "disagree": 0}, "on_each_pair's_order": {"agree": 5, "disagree": 0, "too_close_to_tell": 1}, "mean_difference": 0.145, "mean_absolute_difference_as_percent_of_the_mean_size": 23.9, "mean_absolute_difference_in_changes_between_members_as_percent_of_their_mean_size": 9.5}, "rev-vdW-DF2 against r²SCAN+rVV10": {"on_each_member's_sign": {"agree": 4, "disagree": 0}, "on_each_pair's_order": {"agree": 5, "disagree": 0, "too_close_to_tell": 1}, "mean_difference": -0.025, "mean_absolute_difference_as_percent_of_the_mean_size": 4.9, "mean_absolute_difference_in_changes_between_members_as_percent_of_their_mean_size": 10.4}, "RPBE against r²SCAN+rVV10": {"on_each_member's_sign": {"agree": 4, "disagree": 0}, "on_each_pair's_order": {"agree": 6, "disagree": 0}, "mean_difference": 0.468, "mean_absolute_difference_as_percent_of_the_mean_size": 77.0, "mean_absolute_difference_in_changes_between_members_as_percent_of_their_mean_size": 19.5}}}, {"quantity": "the adsorption energy, in eV", "methods_and_checks": ["Plane-wave PAW DFT on slabs in VASP 6.6.1, with no zero-point terms. A learned potential proposed the structures, r²SCAN+rVV10 converged them, and any other method is a single point on those. Where 17 saddles from the same search were set against experiments, mostly for small molecules on silicon and metals, r²SCAN+rVV10's energy from the gas was off by 0.38 eV on average (70% of their mean size), and too low in 16. Against seven measured activation energies of eliminations from silanes, halodisilanes and germanes in the gas, r²SCAN+rVV10 with zero-point terms was off by 0.18 eV on average (8%), and missed our mark on the changes between like reactions (0.28 eV off, or about 100% of their mean size). On those molecules ωB97M-V (7%) and CCSD(T) (5%) met our marks. The highest step of one atom's removal didn't predict the measured activation energies of eight whole etches of Si and SiO₂, and missed our mark. Three of those, all by halogens or their atoms, had a stage for which no path to a stable product was found, and the other five were off by 0.8 eV on average (about 80%). These checks, and any counts of repeated searches, are from calculations in our DFT code, another code. The quickest 26 of 28 steps that were searched afresh in both codes had the same sort of outcome, though in one a search found only a part of the path. Their r²SCAN+rVV10 barriers and other energies differed by a mean 0.018 eV (under 2%), and by at most 0.05 eV but for two reaction energies (0.13 and 0.28 eV), whose searches probably found different products. The other 2 weren't compared. RPBE has no dispersion term, so can put a state that dispersion binds, as it does a large adsorbed molecule, far too high. The methods' agreement is therefore also counted without it."], "members": [{"member": "0, (*NH)₂(*O)SiF, bond to *NH (a back bond)", "note": "Its own record lists a doubt.", "r²SCAN+rVV10": -0.99, "HSE06-D3(BJ)": -0.91, "rev-vdW-DF2": -0.93, "RPBE": -0.57}, {"member": "0, (*NH)₂(*O)SiF, bond to *O (a back bond)", "note": "Its own record lists a doubt.", "r²SCAN+rVV10": -0.99, "HSE06-D3(BJ)": -0.91, "rev-vdW-DF2": -0.93, "RPBE": -0.57}, {"member": "1, (*NH)(*O)SiF₂, bond to *NH (a back bond)", "note": "Its own record lists a doubt. The bond may stay as a dative one, so this is an addition across it.", "r²SCAN+rVV10": -1.03, "HSE06-D3(BJ)": -0.96, "rev-vdW-DF2": -0.99, "RPBE": -0.67}, {"member": "1, (*NH)(*O)SiF₂, bond to *O (a back bond)", "note": "Its own record lists a doubt.", "r²SCAN+rVV10": -1.03, "HSE06-D3(BJ)": -0.96, "rev-vdW-DF2": -0.99, "RPBE": -0.67}, {"member": "2, (*O)SiF₃, bond to *O (a back bond)", "note": "Its value was withheld. The search also met a form of this surface that is 0.3 eV lower in r²SCAN+rVV10, in which the dative NH₂ has passed a proton to a neighbouring NH₂. So the site as described, from which the energies count, is only metastable."}], "agreement": {"margin": 0.03, "all methods but RPBE": {"on_each_member's_sign": {"agree": 4, "disagree": 0}, "on_each_pair's_order": {"agree": 4, "disagree": 0, "too_close_to_tell": 2}}, "all methods": {"on_each_member's_sign": {"agree": 4, "disagree": 0}, "on_each_pair's_order": {"agree": 4, "disagree": 0, "too_close_to_tell": 2}}, "HSE06-D3(BJ) against r²SCAN+rVV10": {"on_each_member's_sign": {"agree": 4, "disagree": 0}, "on_each_pair's_order": {"agree": 4, "disagree": 0, "too_close_to_tell": 2}, "mean_difference": 0.075, "mean_absolute_difference_as_percent_of_the_mean_size": 7.4, "mean_absolute_difference_in_changes_between_members_as_percent_of_their_mean_size": null}, "rev-vdW-DF2 against r²SCAN+rVV10": {"on_each_member's_sign": {"agree": 4, "disagree": 0}, "on_each_pair's_order": {"agree": 4, "disagree": 0, "too_close_to_tell": 2}, "mean_difference": 0.05, "mean_absolute_difference_as_percent_of_the_mean_size": 5.0, "mean_absolute_difference_in_changes_between_members_as_percent_of_their_mean_size": null}, "RPBE against r²SCAN+rVV10": {"on_each_member's_sign": {"agree": 4, "disagree": 0}, "on_each_pair's_order": {"agree": 4, "disagree": 0, "too_close_to_tell": 2}, "mean_difference": 0.39, "mean_absolute_difference_as_percent_of_the_mean_size": 38.6, "mean_absolute_difference_in_changes_between_members_as_percent_of_their_mean_size": null}}}, {"quantity": "the reaction energy, in eV", "methods_and_checks": ["Plane-wave PAW DFT on slabs in VASP 6.6.1, with no zero-point terms. A learned potential proposed the structures, r²SCAN+rVV10 converged them, and any other method is a single point on those. Where 17 saddles from the same search were set against experiments, mostly for small molecules on silicon and metals, r²SCAN+rVV10's energy from the gas was off by 0.38 eV on average (70% of their mean size), and too low in 16. Against seven measured activation energies of eliminations from silanes, halodisilanes and germanes in the gas, r²SCAN+rVV10 with zero-point terms was off by 0.18 eV on average (8%), and missed our mark on the changes between like reactions (0.28 eV off, or about 100% of their mean size). On those molecules ωB97M-V (7%) and CCSD(T) (5%) met our marks. The highest step of one atom's removal didn't predict the measured activation energies of eight whole etches of Si and SiO₂, and missed our mark. Three of those, all by halogens or their atoms, had a stage for which no path to a stable product was found, and the other five were off by 0.8 eV on average (about 80%). These checks, and any counts of repeated searches, are from calculations in our DFT code, another code. The quickest 26 of 28 steps that were searched afresh in both codes had the same sort of outcome, though in one a search found only a part of the path. Their r²SCAN+rVV10 barriers and other energies differed by a mean 0.018 eV (under 2%), and by at most 0.05 eV but for two reaction energies (0.13 and 0.28 eV), whose searches probably found different products. The other 2 weren't compared. RPBE has no dispersion term, so can put a state that dispersion binds, as it does a large adsorbed molecule, far too high. The methods' agreement is therefore also counted without it."], "members": [{"member": "0, (*NH)₂(*O)SiF, bond to *NH (a back bond)", "note": "Its own record lists a doubt.", "r²SCAN+rVV10": -1.32, "HSE06-D3(BJ)": -1.12, "rev-vdW-DF2": -1.11, "RPBE": -0.69}, {"member": "0, (*NH)₂(*O)SiF, bond to *O (a back bond)", "note": "Its own record lists a doubt. It's to the lowest product found. The path's own is -0.76 eV in r²SCAN+rVV10.", "r²SCAN+rVV10": -0.85, "HSE06-D3(BJ)": -0.71, "rev-vdW-DF2": -0.74, "RPBE": -0.55}, {"member": "1, (*NH)(*O)SiF₂, bond to *NH (a back bond)", "note": "Its own record lists a doubt. The bond may stay as a dative one, so this is an addition across it. It's to the lowest product found. The path's own is -0.49 eV in r²SCAN+rVV10.", "r²SCAN+rVV10": -0.54, "HSE06-D3(BJ)": -0.41, "rev-vdW-DF2": -0.48, "RPBE": 0.03}, {"member": "1, (*NH)(*O)SiF₂, bond to *O (a back bond)", "note": "Its own record lists a doubt. It's to the lowest product found. The path's own is -0.23 eV in r²SCAN+rVV10.", "r²SCAN+rVV10": -0.74, "HSE06-D3(BJ)": -0.67, "rev-vdW-DF2": -0.74, "RPBE": -0.83}, {"member": "2, (*O)SiF₃, bond to *O (a back bond)", "note": "Its own record lists a doubt. The search also met a form of this surface that is 0.3 eV lower in r²SCAN+rVV10, in which the dative NH₂ has passed a proton to a neighbouring NH₂. So the site as described, from which the energies count, is only metastable. It's to the lowest product found. The path's own is -0.58 eV in r²SCAN+rVV10.", "r²SCAN+rVV10": -0.69, "HSE06-D3(BJ)": -0.63, "rev-vdW-DF2": -0.73, "RPBE": -1.64}], "agreement": {"margin": 0.03, "all methods but RPBE": {"on_each_member's_sign": {"agree": 5, "disagree": 0}, "on_each_pair's_order": {"agree": 7, "disagree": 0, "too_close_to_tell": 3}}, "all methods": {"on_each_member's_sign": {"agree": 4, "disagree": 0, "too_close_to_tell": 1}, "on_each_pair's_order": {"agree": 5, "disagree": 5}}, "HSE06-D3(BJ) against r²SCAN+rVV10": {"on_each_member's_sign": {"agree": 5, "disagree": 0}, "on_each_pair's_order": {"agree": 10, "disagree": 0}, "mean_difference": 0.12, "mean_absolute_difference_as_percent_of_the_mean_size": 14.5, "mean_absolute_difference_in_changes_between_members_as_percent_of_their_mean_size": 20.3}, "rev-vdW-DF2 against r²SCAN+rVV10": {"on_each_member's_sign": {"agree": 5, "disagree": 0}, "on_each_pair's_order": {"agree": 7, "disagree": 0, "too_close_to_tell": 3}, "mean_difference": 0.068, "mean_absolute_difference_as_percent_of_the_mean_size": 10.1, "mean_absolute_difference_in_changes_between_members_as_percent_of_their_mean_size": 35.5}, "RPBE against r²SCAN+rVV10": {"on_each_member's_sign": {"agree": 4, "disagree": 0, "too_close_to_tell": 1}, "on_each_pair's_order": {"agree": 5, "disagree": 5}, "mean_difference": 0.092, "mean_absolute_difference_as_percent_of_the_mean_size": 61.4, "mean_absolute_difference_in_changes_between_members_as_percent_of_their_mean_size": 222.1}}}]}